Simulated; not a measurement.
{"property": "how strain changes a point defect's energies", "host": "rock-salt TiN", "formula": "TiN", "defect": "Mo on a site of Ti", "symbol": "Mo_Ti", "method": "Plane-wave PAW DFT, in a supercell of 128 sites with 6×6×6 k-points, Methfessel–Paxton smearing of 0.2 eV and the defect's own symmetry, at 0 K and without vibrations, dispersion or spin–orbit coupling. It started on that site and was rattled and relaxed, and no other site was searched. PBEsol relaxed the atoms to 0.005 eV/Å without strain, and to 0.01 at each strain of the series. r²SCAN and RPBE each moved the atoms again, without strain. Each method has its own lattice and elastic constants, and its cutoff's middle is 510 eV in PBEsol, 570 eV in r²SCAN and 510 eV in RPBE. Each relaxed cell was searched for lower electronic states of that symmetry. A strained one starts from the unstrained structure and magnetic order, so another form may come lower under strain. Dipoles come from the stress less the perfect supercell's, averaged over the defect's own symmetry.", "known_error": "On about 4×4×4 k-points the main method (PBEsol, or RPBE in Fe, Co and Ni) missed 63 measured volumes of solutes and vacancies in elemental metals by just over 25% of their mean size on average, with every clear sign right, which narrowly fails a mark that was set beforehand. It was worst in iron and for both vacancies that were checked, whose contractions came out about twice the measured ones. No compound was checked. The series' departures from straight lines depend on the k-mesh, and are unsure.", "definitions": "Strain and stress are positive in tension. The conventional cell's a lies along x and its b in the plane of x and y, and tensors are listed as xx, yy, zz, yz, xz and xy. The elastic dipole is minus the formation energy's slope in the strain, with the atoms' chemical potentials fixed. The relaxation volume is that energy's slope in the pressure, where 1 Å³ is 6.24 meV/GPa. It's the crystal's change of volume at a fixed number of sites. An atom's listed neighbours are only its nearest, and may leave out bonds that are over about a tenth longer. Under biaxial strain the crystal is a film on the named plane with a free face, and under uniaxial stress a bar along the named direction with free sides, both by linear elasticity.", "notes": [], "host_crystal": {"space_group": "Fm-3m", "a_b_c_Å": {"PBEsol": [4.204, 4.204, 4.204], "r²SCAN": [4.232, 4.232, 4.232], "RPBE": [4.274, 4.274, 4.274]}, "volume_per_atom_Å3": {"PBEsol": 9.29, "r²SCAN": 9.47, "RPBE": 9.76}, "bulk_modulus_GPa": {"PBEsol": 301, "r²SCAN": 296, "RPBE": 262}, "elastic_constants_in_PBEsol_GPa": {"C11": 644, "C12": 129, "C44": 173}}, "structure_in_PBEsol": {"point_group_within_0.04_Å": "m-3m", "in_words": "One Mo has 6 N at 2.15 Å, and lies on a site of Ti, which in the perfect crystal has 6 neighbours at a mean 2.10 Å.", "nearest_atoms_Å": ["Mo 0.00 0.00 0.00", "N 2.15 0.00 0.00", "N 0.00 0.00 -2.15", "N 0.00 0.00 2.15", "N 0.00 -2.15 0.00", "N 0.00 2.15 0.00", "N -2.15 0.00 0.00"]}, "Bader_charges_and_volumes_in_PBEsol": "Mo +1.40 e and 11.4 Å³; the perfect host's N -1.73 e and 10.8 Å³; the perfect host's Ti +1.73 e and 7.8 Å³", "elastic_dipole_eV": {"PBEsol": [1.9, 1.9, 1.9, 0.0, 0.0, 0.0], "r²SCAN": [2.0, 2.0, 2.0, 0.0, 0.0, 0.0], "RPBE": [1.6, 1.6, 1.6, 0.0, 0.0, 0.0]}, "relaxation_volume_Å3": {"PBEsol": 1.0, "r²SCAN": 1.1, "RPBE": 0.9}, "slopes_of_the_formation_energy": {"meV_per_%_of_biaxial_strain": {"(0 0 1)": {"PBEsol": -30, "r²SCAN": -31, "RPBE": -24}}, "meV_per_%_of_strain_under_uniaxial_stress": {"[1 0 0]": {"PBEsol": -13, "r²SCAN": -13, "RPBE": -10}}}, "agreement_of_the_methods": "Each of the defect's volumes and slopes has 3 methods. Of the 3 that aren't close to zero, they agree on every sign, and their range is a median 22% of the largest size.", "series_in_PBEsol": {"hydrostatic_pressure": {"volume_change_%": [-1.5, 0.0, 1.5], "pressure_GPa": [4.67, 0.0, -4.36], "defect": {"change_in_formation_energy_meV": [30, 0, -27], "mean_distance_from_Mo_to_its_6_nearest_N_Å": [2.139, 2.149, 2.159]}}, "biaxial_strain_on_(0 0 1)": {"strain_%": [-2.0, -1.0, 0.0, 1.0, 2.0], "stress_GPa": [-16.43, -7.69, 0.0, 6.76, 12.67], "volume_change_per_unit_strain": 1.6, "defect": {"change_in_formation_energy_meV": [80, 35, 0, -26, -48], "mean_distance_from_Mo_to_its_6_nearest_N_Å": [2.128, 2.138, 2.149, 2.159, 2.169]}}, "uniaxial_stress_along_[1 0 0]": {"strain_%": [-1.0, 0.0, 1.0], "stress_GPa": [-6.35, 0.0, 5.67], "volume_change_per_unit_strain": 0.67, "defect": {"change_in_formation_energy_meV": [14, 0, -10], "mean_distance_from_Mo_to_its_6_nearest_N_Å": [2.144, 2.149, 2.153]}}}, "run_times": ["PBEsol relaxation, in the DFT code (128 atoms): 40 s on 32 vCPUs (AMD EPYC).", "PBEsol relaxation and search for lower states of the perfect supercell, in the DFT code (128 atoms): 64 s on 32 vCPUs (AMD EPYC).", "PBEsol relaxation and search for lower states, in the DFT code (128 atoms): 470 s on 32 vCPUs (AMD EPYC).", "PBEsol relaxations and searches for lower states under strain of the perfect supercell, in the DFT code, 3 runs (128 atoms): 137 to 483 s each on 32 vCPUs (AMD EPYC).", "PBEsol relaxations and searches for lower states under strain, in the DFT code, 3 runs (128 atoms): 660 to 2,516 s each on 32 vCPUs (AMD EPYC 9755).", "r²SCAN relaxation and search for lower states of the perfect supercell, in the DFT code (128 atoms): 95 s on 32 vCPUs (AMD EPYC).", "r²SCAN relaxation and search for lower states, in the DFT code (128 atoms): 424 s on 32 vCPUs (AMD EPYC 9755).", "RPBE relaxation and search for lower states of the perfect supercell, in the DFT code (128 atoms): 60 s on 32 vCPUs (AMD EPYC).", "RPBE relaxation and search for lower states, in the DFT code (128 atoms): 325 s on 32 vCPUs (AMD EPYC 9755)."]}